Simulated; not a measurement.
{"formula": "Y2Rh2Ir3B4", "space_group": "Fmmm", "property": "Bader charges", "method": {"name": "r²SCAN, with Bader's analysis of the density", "program": "our DFT code", "known_error": "In our tests on over 100 crystals, our DFT code's and VASP's mean charges of an element differed by 0.01 e in the median, and by about 0.3 e at most, in perchlorates, where our DFT code's match a calculation with all the electrons."}, "notes": ["Sites are numbered by element in the order of the structure's list, and are given only where an element's atoms differ by 0.05 e or more.", "A Bader charge is not an oxidation state: in a salt it's usually smaller, and in an alloy it also counts how the atoms share the space.", "Our own script averages the atoms' charges, and gives any maximum of the density on a bond between two like atoms of a non-metal or metalloid to those atoms.", "Electrons between the atoms, as in an electride, count as an atom's unless the density has a maximum there.", "The values leave out spin–orbit coupling."], "structure": {"cell": {"a": 5.466, "b": 9.699, "c": 11.32}, "sites": [["Y", "8i", 0, 0, 0.3592], ["Rh", "8f", 0.25, 0.25, 0.25], ["Ir", "4a", 0, 0, 0], ["Ir", "8e", 0.25, 0.25, 0], ["B", "16m", 0, 0.1571, 0.1325]], "relaxed_in": "r²SCAN", "starting_structure": "a calculated one from the Open Quantum Materials Database"}, "values": {"mean_charges_e": {"Y": 1.8, "Rh": -0.66, "Ir": -0.69, "B": -0.05}, "charges_of_unlike_sites_e": {"Ir1": -0.9, "Ir2": -0.59}, "mean_basin_volumes_Å3": {"Y": 14.4, "Rh": 16.8, "Ir": 18.1, "B": 8.3}}, "ground_state": {"method": "r²SCAN", "program": "our DFT code", "energy_above_hull_meV_per_atom": 51, "magnetic_order": "none"}, "notes_on_the_results": {"notes": ["The remaining notes are on the crystal's structure and ground state.", "The crystal lies 51 meV per atom above another structure of this formula, one from OQMD in space group Fmmm too but with its atoms arranged differently."]}, "run_times": {"this_property": ["Our DFT code, r²SCAN single point with Bader charges (11 atoms, 9×9×9 k-mesh): 13 s on 16 vCPUs (AMD EPYC)."]}}